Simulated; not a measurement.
{"series": "dissociative adsorption, as the cover of the other sites changes (reaction: SiHCl₃(g) → SiHCl₂* + Cl*; crystal: Ge; face: (001)-2×1; at the two atoms of one dimer (bare Ge and bare Ge))", "what_changes": "the cover of the other sites", "about": "These values are gathered from the members' own records, and the series may have further members that aren't given here. A pair of members is compared in the methods that have both. The methods disagree on it if two put it in opposite orders, each by more than any stated margin, and it's otherwise too close to tell if one is within that margin. Signs are counted likewise. A percentage is null where the mean size is within the margin. Agreement between methods doesn't show that they're right.", "quantities": [{"quantity": "the barrier from the lowest earlier minimum on the surface to the saddle, in eV", "methods_and_checks": ["Plane-wave PAW DFT on slabs in the DFT code, with no zero-point terms. A learned potential proposed the structures, r²SCAN+rVV10 converged them, and any other method is a single point on those. This sort of step missed our check against measurements. Against 3 measured activation energies of hydrides' and HCl's sticking on Si(001) and Ge(001), with zero-point terms added and the lowest of our mechanisms for each, r²SCAN+rVV10 was off by 0.33 eV on average (98% of their mean size), and too low in each. On the same structures the error was 0.26 eV (77%) in HSE06-D3(BJ), 0.21 eV (62%) in rev-vdW-DF2, 0.19 eV (57%) in RPBE. An apparent activation energy of sticking is only a rough measure of the saddle's energy from the gas. RPBE has no dispersion term, so can put a state that dispersion binds, as it does a large adsorbed molecule, far too high. The methods' agreement is therefore also counted without it. A value “on a cluster” is a hybrid's on the slab, corrected to the named method on a cluster that is cut from it, and so isn't independent of that hybrid's."], "members": [{"member": "Cl", "r²SCAN+rVV10": 0.69, "HSE06-D3(BJ)": 0.7, "rev-vdW-DF2": 0.8, "RPBE": 0.87, "ωB97M-V on a cluster": 0.87}, {"member": "H", "r²SCAN+rVV10": 0.35, "HSE06-D3(BJ)": 0.35, "rev-vdW-DF2": 0.43, "RPBE": 0.52, "ωB97M-V on a cluster": 0.47}], "agreement": {"margin": 0.03, "all methods but RPBE and ωB97M-V on a cluster": {"on_each_member's_sign": {"agree": 2, "disagree": 0}, "on_each_pair's_order": {"agree": 1, "disagree": 0}}, "all methods": {"on_each_member's_sign": {"agree": 2, "disagree": 0}, "on_each_pair's_order": {"agree": 1, "disagree": 0}}, "HSE06-D3(BJ) against r²SCAN+rVV10": {"on_each_member's_sign": {"agree": 2, "disagree": 0}, "on_each_pair's_order": {"agree": 1, "disagree": 0}, "mean_difference": 0.005, "mean_absolute_difference_as_percent_of_the_mean_size": 1.0, "mean_absolute_difference_in_changes_between_members_as_percent_of_their_mean_size": 2.9}, "rev-vdW-DF2 against r²SCAN+rVV10": {"on_each_member's_sign": {"agree": 2, "disagree": 0}, "on_each_pair's_order": {"agree": 1, "disagree": 0}, "mean_difference": 0.095, "mean_absolute_difference_as_percent_of_the_mean_size": 18.3, "mean_absolute_difference_in_changes_between_members_as_percent_of_their_mean_size": 8.8}, "RPBE against r²SCAN+rVV10": {"on_each_member's_sign": {"agree": 2, "disagree": 0}, "on_each_pair's_order": {"agree": 1, "disagree": 0}, "mean_difference": 0.175, "mean_absolute_difference_as_percent_of_the_mean_size": 33.7, "mean_absolute_difference_in_changes_between_members_as_percent_of_their_mean_size": 2.9}, "ωB97M-V on a cluster against r²SCAN+rVV10": {"on_each_member's_sign": {"agree": 2, "disagree": 0}, "on_each_pair's_order": {"agree": 1, "disagree": 0}, "mean_difference": 0.15, "mean_absolute_difference_as_percent_of_the_mean_size": 28.8, "mean_absolute_difference_in_changes_between_members_as_percent_of_their_mean_size": 17.6}}}, {"quantity": "the largest rise on the whole way from the reactants to the products, any desorption included, in eV", "methods_and_checks": ["Plane-wave PAW DFT on slabs in the DFT code, with no zero-point terms. A learned potential proposed the structures, r²SCAN+rVV10 converged them, and any other method is a single point on those. This sort of step missed our check against measurements. Against 3 measured activation energies of hydrides' and HCl's sticking on Si(001) and Ge(001), with zero-point terms added and the lowest of our mechanisms for each, r²SCAN+rVV10 was off by 0.33 eV on average (98% of their mean size), and too low in each. On the same structures the error was 0.26 eV (77%) in HSE06-D3(BJ), 0.21 eV (62%) in rev-vdW-DF2, 0.19 eV (57%) in RPBE. An apparent activation energy of sticking is only a rough measure of the saddle's energy from the gas. RPBE has no dispersion term, so can put a state that dispersion binds, as it does a large adsorbed molecule, far too high. The methods' agreement is therefore also counted without it. A value “on a cluster” is a hybrid's on the slab, corrected to the named method on a cluster that is cut from it, and so isn't independent of that hybrid's."], "members": [{"member": "Cl", "r²SCAN+rVV10": 0.69, "HSE06-D3(BJ)": 0.7, "rev-vdW-DF2": 0.8, "RPBE": 1.01, "ωB97M-V on a cluster": 0.87}, {"member": "H", "r²SCAN+rVV10": 0.35, "HSE06-D3(BJ)": 0.35, "rev-vdW-DF2": 0.43, "RPBE": 0.66, "ωB97M-V on a cluster": 0.47}], "agreement": {"margin": 0.03, "all methods but RPBE and ωB97M-V on a cluster": {"on_each_member's_sign": {"agree": 2, "disagree": 0}, "on_each_pair's_order": {"agree": 1, "disagree": 0}}, "all methods": {"on_each_member's_sign": {"agree": 2, "disagree": 0}, "on_each_pair's_order": {"agree": 1, "disagree": 0}}, "HSE06-D3(BJ) against r²SCAN+rVV10": {"on_each_member's_sign": {"agree": 2, "disagree": 0}, "on_each_pair's_order": {"agree": 1, "disagree": 0}, "mean_difference": 0.005, "mean_absolute_difference_as_percent_of_the_mean_size": 1.0, "mean_absolute_difference_in_changes_between_members_as_percent_of_their_mean_size": 2.9}, "rev-vdW-DF2 against r²SCAN+rVV10": {"on_each_member's_sign": {"agree": 2, "disagree": 0}, "on_each_pair's_order": {"agree": 1, "disagree": 0}, "mean_difference": 0.095, "mean_absolute_difference_as_percent_of_the_mean_size": 18.3, "mean_absolute_difference_in_changes_between_members_as_percent_of_their_mean_size": 8.8}, "RPBE against r²SCAN+rVV10": {"on_each_member's_sign": {"agree": 2, "disagree": 0}, "on_each_pair's_order": {"agree": 1, "disagree": 0}, "mean_difference": 0.315, "mean_absolute_difference_as_percent_of_the_mean_size": 60.6, "mean_absolute_difference_in_changes_between_members_as_percent_of_their_mean_size": 2.9}, "ωB97M-V on a cluster against r²SCAN+rVV10": {"on_each_member's_sign": {"agree": 2, "disagree": 0}, "on_each_pair's_order": {"agree": 1, "disagree": 0}, "mean_difference": 0.15, "mean_absolute_difference_as_percent_of_the_mean_size": 28.8, "mean_absolute_difference_in_changes_between_members_as_percent_of_their_mean_size": 17.6}}}, {"quantity": "the saddle's energy from the gas, in eV", "methods_and_checks": ["Plane-wave PAW DFT on slabs in the DFT code, with no zero-point terms. A learned potential proposed the structures, r²SCAN+rVV10 converged them, and any other method is a single point on those. This sort of step missed our check against measurements. Against 3 measured activation energies of hydrides' and HCl's sticking on Si(001) and Ge(001), with zero-point terms added and the lowest of our mechanisms for each, r²SCAN+rVV10 was off by 0.33 eV on average (98% of their mean size), and too low in each. On the same structures the error was 0.26 eV (77%) in HSE06-D3(BJ), 0.21 eV (62%) in rev-vdW-DF2, 0.19 eV (57%) in RPBE. An apparent activation energy of sticking is only a rough measure of the saddle's energy from the gas. RPBE has no dispersion term, so can put a state that dispersion binds, as it does a large adsorbed molecule, far too high. The methods' agreement is therefore also counted without it. A value “on a cluster” is a hybrid's on the slab, corrected to the named method on a cluster that is cut from it, and so isn't independent of that hybrid's."], "members": [{"member": "Cl", "r²SCAN+rVV10": 0.01, "HSE06-D3(BJ)": -0.12, "rev-vdW-DF2": 0.18, "RPBE": 1.01, "ωB97M-V on a cluster": 0.05}, {"member": "H", "r²SCAN+rVV10": -0.03, "HSE06-D3(BJ)": -0.16, "rev-vdW-DF2": 0.07, "RPBE": 0.66, "ωB97M-V on a cluster": -0.04}], "agreement": {"margin": 0.03, "all methods but RPBE and ωB97M-V on a cluster": {"on_each_member's_sign": {"agree": 0, "disagree": 2}, "on_each_pair's_order": {"agree": 1, "disagree": 0}}, "all methods": {"on_each_member's_sign": {"agree": 0, "disagree": 2}, "on_each_pair's_order": {"agree": 1, "disagree": 0}}, "HSE06-D3(BJ) against r²SCAN+rVV10": {"on_each_member's_sign": {"agree": 0, "disagree": 0, "too_close_to_tell": 2}, "on_each_pair's_order": {"agree": 1, "disagree": 0}, "mean_difference": -0.13, "mean_absolute_difference_as_percent_of_the_mean_size": null, "mean_absolute_difference_in_changes_between_members_as_percent_of_their_mean_size": 0.0}, "rev-vdW-DF2 against r²SCAN+rVV10": {"on_each_member's_sign": {"agree": 0, "disagree": 0, "too_close_to_tell": 2}, "on_each_pair's_order": {"agree": 1, "disagree": 0}, "mean_difference": 0.135, "mean_absolute_difference_as_percent_of_the_mean_size": null, "mean_absolute_difference_in_changes_between_members_as_percent_of_their_mean_size": 175.0}, "RPBE against r²SCAN+rVV10": {"on_each_member's_sign": {"agree": 0, "disagree": 0, "too_close_to_tell": 2}, "on_each_pair's_order": {"agree": 1, "disagree": 0}, "mean_difference": 0.845, "mean_absolute_difference_as_percent_of_the_mean_size": null, "mean_absolute_difference_in_changes_between_members_as_percent_of_their_mean_size": 775.0}, "ωB97M-V on a cluster against r²SCAN+rVV10": {"on_each_member's_sign": {"agree": 0, "disagree": 0, "too_close_to_tell": 2}, "on_each_pair's_order": {"agree": 1, "disagree": 0}, "mean_difference": 0.015, "mean_absolute_difference_as_percent_of_the_mean_size": null, "mean_absolute_difference_in_changes_between_members_as_percent_of_their_mean_size": 125.0}}}, {"quantity": "the adsorption energy, in eV", "methods_and_checks": ["Plane-wave PAW DFT on slabs in the DFT code, with no zero-point terms. A learned potential proposed the structures, r²SCAN+rVV10 converged them, and any other method is a single point on those. This sort of step missed our check against measurements. Against 3 measured activation energies of hydrides' and HCl's sticking on Si(001) and Ge(001), with zero-point terms added and the lowest of our mechanisms for each, r²SCAN+rVV10 was off by 0.33 eV on average (98% of their mean size), and too low in each. On the same structures the error was 0.26 eV (77%) in HSE06-D3(BJ), 0.21 eV (62%) in rev-vdW-DF2, 0.19 eV (57%) in RPBE. An apparent activation energy of sticking is only a rough measure of the saddle's energy from the gas. RPBE has no dispersion term, so can put a state that dispersion binds, as it does a large adsorbed molecule, far too high. The methods' agreement is therefore also counted without it. A value “on a cluster” is a hybrid's on the slab, corrected to the named method on a cluster that is cut from it, and so isn't independent of that hybrid's."], "members": [{"member": "Cl", "r²SCAN+rVV10": -0.68, "HSE06-D3(BJ)": -0.82, "rev-vdW-DF2": -0.62, "RPBE": 0.14, "ωB97M-V on a cluster": -0.81}, {"member": "H", "r²SCAN+rVV10": -0.38, "HSE06-D3(BJ)": -0.52, "rev-vdW-DF2": -0.35, "RPBE": 0.14, "ωB97M-V on a cluster": -0.51}], "agreement": {"margin": 0.03, "all methods but RPBE and ωB97M-V on a cluster": {"on_each_member's_sign": {"agree": 2, "disagree": 0}, "on_each_pair's_order": {"agree": 1, "disagree": 0}}, "all methods": {"on_each_member's_sign": {"agree": 0, "disagree": 2}, "on_each_pair's_order": {"agree": 0, "disagree": 0, "too_close_to_tell": 1}}, "HSE06-D3(BJ) against r²SCAN+rVV10": {"on_each_member's_sign": {"agree": 2, "disagree": 0}, "on_each_pair's_order": {"agree": 1, "disagree": 0}, "mean_difference": -0.14, "mean_absolute_difference_as_percent_of_the_mean_size": 26.4, "mean_absolute_difference_in_changes_between_members_as_percent_of_their_mean_size": 0.0}, "rev-vdW-DF2 against r²SCAN+rVV10": {"on_each_member's_sign": {"agree": 2, "disagree": 0}, "on_each_pair's_order": {"agree": 1, "disagree": 0}, "mean_difference": 0.045, "mean_absolute_difference_as_percent_of_the_mean_size": 8.5, "mean_absolute_difference_in_changes_between_members_as_percent_of_their_mean_size": 10.0}, "RPBE against r²SCAN+rVV10": {"on_each_member's_sign": {"agree": 0, "disagree": 2}, "on_each_pair's_order": {"agree": 0, "disagree": 0, "too_close_to_tell": 1}, "mean_difference": 0.67, "mean_absolute_difference_as_percent_of_the_mean_size": 126.4, "mean_absolute_difference_in_changes_between_members_as_percent_of_their_mean_size": 100.0}, "ωB97M-V on a cluster against r²SCAN+rVV10": {"on_each_member's_sign": {"agree": 2, "disagree": 0}, "on_each_pair's_order": {"agree": 1, "disagree": 0}, "mean_difference": -0.13, "mean_absolute_difference_as_percent_of_the_mean_size": 24.5, "mean_absolute_difference_in_changes_between_members_as_percent_of_their_mean_size": 0.0}}}, {"quantity": "the reaction energy, in eV", "methods_and_checks": ["Plane-wave PAW DFT on slabs in the DFT code, with no zero-point terms. A learned potential proposed the structures, r²SCAN+rVV10 converged them, and any other method is a single point on those. This sort of step missed our check against measurements. Against 3 measured activation energies of hydrides' and HCl's sticking on Si(001) and Ge(001), with zero-point terms added and the lowest of our mechanisms for each, r²SCAN+rVV10 was off by 0.33 eV on average (98% of their mean size), and too low in each. On the same structures the error was 0.26 eV (77%) in HSE06-D3(BJ), 0.21 eV (62%) in rev-vdW-DF2, 0.19 eV (57%) in RPBE. An apparent activation energy of sticking is only a rough measure of the saddle's energy from the gas. RPBE has no dispersion term, so can put a state that dispersion binds, as it does a large adsorbed molecule, far too high. The methods' agreement is therefore also counted without it. A value “on a cluster” is a hybrid's on the slab, corrected to the named method on a cluster that is cut from it, and so isn't independent of that hybrid's."], "members": [{"member": "Cl", "r²SCAN+rVV10": -1.34, "HSE06-D3(BJ)": -1.52, "rev-vdW-DF2": -0.96, "RPBE": -0.04, "ωB97M-V on a cluster": -1.41}, {"member": "H", "r²SCAN+rVV10": -1.7, "HSE06-D3(BJ)": -1.94, "rev-vdW-DF2": -1.39, "RPBE": -0.64}], "agreement": {"margin": 0.03, "all methods but RPBE and ωB97M-V on a cluster": {"on_each_member's_sign": {"agree": 2, "disagree": 0}, "on_each_pair's_order": {"agree": 1, "disagree": 0}}, "all methods": {"on_each_member's_sign": {"agree": 2, "disagree": 0}, "on_each_pair's_order": {"agree": 1, "disagree": 0}}, "HSE06-D3(BJ) against r²SCAN+rVV10": {"on_each_member's_sign": {"agree": 2, "disagree": 0}, "on_each_pair's_order": {"agree": 1, "disagree": 0}, "mean_difference": -0.21, "mean_absolute_difference_as_percent_of_the_mean_size": 13.8, "mean_absolute_difference_in_changes_between_members_as_percent_of_their_mean_size": 16.7}, "rev-vdW-DF2 against r²SCAN+rVV10": {"on_each_member's_sign": {"agree": 2, "disagree": 0}, "on_each_pair's_order": {"agree": 1, "disagree": 0}, "mean_difference": 0.345, "mean_absolute_difference_as_percent_of_the_mean_size": 22.7, "mean_absolute_difference_in_changes_between_members_as_percent_of_their_mean_size": 19.4}, "RPBE against r²SCAN+rVV10": {"on_each_member's_sign": {"agree": 2, "disagree": 0}, "on_each_pair's_order": {"agree": 1, "disagree": 0}, "mean_difference": 1.18, "mean_absolute_difference_as_percent_of_the_mean_size": 77.6, "mean_absolute_difference_in_changes_between_members_as_percent_of_their_mean_size": 66.7}}}]}